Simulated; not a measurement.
{"formula": "Ac2FeIrO8", "space_group": "P-1", "property": "effective masses", "method": {"name": "r²SCAN+U without spin–orbit coupling or phonons, as the bare bands' conductivity masses, averaged over each edge's carriers at 300 K", "program": "The DFT code and BoltzTraP2 26.3.1"}, "notes": ["A carrier's mass is the harmonic mean over directions.", "The distance to the next band is the least at one k-point, among the states within 0.1 eV of the edge.", "Spin–orbit coupling on its heavy atoms can change the masses markedly.", "The moments are held in their order, which a real crystal may have lost at 300 K. Another order, even of nearly the same energy, can halve or double a heavy mass.", "These masses can depend strongly on the U, and with the same U two codes differed by a quarter in one of our tests. Real carriers in such a crystal may hop as small polarons, which are left out.", "The remaining notes are on the crystal's structure and ground state.", "The magnetic orders were compared without spin–orbit coupling, which is strong on Ir, and can change which is lowest.", "r²SCAN+U can choose the wrong magnetic order, or give one to a crystal that really has none."], "caution": "Some of these results are doubtful; see the notes after them.", "structure": {"cell": {"a": 4.338, "b": 5.538, "c": 6.912, "alpha": 93.1, "beta": 89.93, "gamma": 94.95}, "sites": [["Fe", "1a", 0, 0, 0], ["Ac", "2i", 0.2858, 0.5196, 0.7399], ["Ir", "1b", 0, 0, 0.5], ["O", "2i", 0.1817, 0.3017, 0.0461], ["O", "2i", 0.2243, 0.7656, 0.362], ["O", "2i", 0.2084, 0.982, 0.7589], ["O", "2i", 0.2663, 0.272, 0.432]], "relaxed_in": "r²SCAN+U (U = 2.5 eV on Fe)", "starting_structure": "a calculated one from the Alexandria database"}, "values": {"electron_mass_mₑ": 2.8, "electron_masses_by_direction_mₑ": {"along c": 1.0, "at 19° from [110]": 18, "at 5° from [1−10]": 39}, "electron_density_of_states_mass_mₑ": 6.2, "effective_density_of_conduction_states_at_300_K_per_cm3": 3.9e+20, "distance_to_the_next_conduction_band_of_its_spin_eV": 0.05, "hole_mass_mₑ": 3.4, "hole_masses_by_direction_mₑ": {"at 7° from the normal to the ac plane": 2.1, "at 14° from a": 3.5, "at 14° from the normal to the ab plane": 9.1}, "hole_density_of_states_mass_mₑ": 3.2, "effective_density_of_valence_states_at_300_K_per_cm3": 1.5e+20, "distance_to_the_next_valence_band_of_its_spin_eV": 0.01}, "ground_state": {"method": "r²SCAN+U", "program": "dft", "energy_above_hull_meV_per_atom": 173, "magnetic_order": "antiferromagnetic"}, "notes_on_the_results": {"notes": ["The gap of these bands, 0.29 eV, is well under HSE06's, 1.32, but HSE06 can overstate the gaps of such compounds, so either may be the nearer.", "The real crystal may be a metal, without these band edges.", "The magnetic cell is twice as large as the crystal's primitive cell. That folds the bands, so the next band can be the same one, brought from another wavevector.", "The remaining notes are on the crystal's structure and ground state.", "Started from a learned potential's guess instead, DFT relaxes the crystal into another form, with space group P-1 and 14.00 Å³ per atom, which is 31 meV per atom lower, and which the energy above the hull doesn't count.", "The crystal has moments on Ir, which has no U, and in our tests on such compounds so narrow a gap in r²SCAN+U was typically a seventh of HSE06's."], "on_the_method": {"known_error": "We have no test on magnets or on bands as narrow as its holes', whose masses depend strongly on the functional and the U, and whose real carriers often hop as small polarons."}}, "run_times": {"this_property": ["r²SCAN+U single point with band energies, 5 runs (24 atoms, 280 k-points, spin-polarised): from 3.3 min (bands at 85 k-points) to 11 min (bands at 263 k-points) on 16 vCPUs, summing to 31 min.", "BoltzTraP2, band interpolation and Boltzmann transport (24 atoms, 14 bands, 602 irreducible k-points): 7 s on 4 vCPUs (AMD EPYC).", "Together these used 8.3 vCPU-hours."]}}